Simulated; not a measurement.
{"formula": "AlSb", "space_group": "P6_3mc", "property": "point defect", "of": {"defect": "Sb on Al's site"}, "method": {"name": "DD-RSH-CAM supercell at one k-point, with the atoms held where r²SCAN+rVV10 left them after a search in PBEsol, and corrected for its size", "program": "Our DFT code for the hybrid's energies, with VASP 6.6.1 for the search and the defect's orbitals, our DFT code for the band gap and the permittivities, and pydefect 0.10.1 for the correction", "known_error": "This sort of defect wasn't checked systematically, but donors' levels deeper than 0.1 eV were 0.4 eV from measured ones on average, and anion vacancies' 0.2 eV. Those checks against measurement, and any on this hybrid's levels in the notes, took its energies from VASP, and weren't repeated with our DFT code's, which are used here."}, "notes": ["Charges from +2 to −4 were calculated, in a supercell of 48 atoms whose images lie 11.2 Å apart. There, at one mean-value k-point, away from Γ, VASP relaxed 27 defect structures with PBEsol, and then, with r²SCAN+rVV10, the best at each charge that the defect held. A relaxation stops, often at its first step in the second functional, once it is predicted to gain under 4 meV more in the first or 8 meV in the second, and that gain is counted. One that runs out of steps may have up to 50 meV left. The size correction (after Kumagai and Oba) uses a static permittivity of 11.1 to 11.7 by axis.", "Only the nearest neighbours are listed, so longer bonds may be left out.", "The remaining notes are on the crystal's structure and ground state.", "The gap in r²SCAN+rVV10 is typically 20 to 30% too narrow, by our tests.", "With spin–orbit coupling a gap in r²SCAN+rVV10 is usually too narrow, so it needn't be nearer the real one than the gap without."], "caution": "Some of these results are doubtful; see the notes after them.", "values": {"host_band_gap_eV": 1.7, "stable_charges": [2, 1, 0, -2], "transition_levels": [{"charges": "+2/+1", "above_valence_band_eV": 0.42, "below_conduction_band_eV": 1.27}, {"charges": "+1/0", "above_valence_band_eV": 0.8, "below_conduction_band_eV": 0.9}, {"charges": "0/-2", "above_valence_band_eV": 1.53, "below_conduction_band_eV": 0.17}]}, "structure": {"cell": {"a": 4.339, "c": 7.156}, "sites": [["Al", "2b", "1/3", "2/3", 0], ["Sb", "2b", "1/3", "2/3", 0.3736]], "relaxed_in": "r²SCAN+rVV10", "starting_structure": "a calculated one from the Materials Project"}, "ground_state": {"method": "r²SCAN+rVV10", "program": "our DFT code", "energy_above_hull_meV_per_atom": 7, "magnetic_order": "none"}, "notes_on_the_results": {"notes": ["VASP then ran DD-RSH-CAM on six of the defect's structures and on the perfect cell, with the atoms held. Those are the states that were stable in r²SCAN or might become so, and the hybrid hasn't tested any other charge. The valence-band top is the perfect cell's highest level, moved by r²SCAN's step from its k-point to the true top, and the gap of 1.7 eV is DD-RSH-CAM's by our DFT code. These values leave out spin–orbit coupling, which narrows the ground state's gap by 0.22 eV. DD-RSH-CAM's share of exact exchange falls from 100% at short range to 10% at long range, which is the inverse of the crystal's electronic permittivity, and is half way between at 0.4 Å. Our DFT code then ran each of VASP's DD-RSH-CAM supercells again, with its own PAW files, starting from VASP's spins, and sought no other spin. The hybrid's energies and forces, the potentials for its size corrections and the perfect cell's levels are all our DFT code's. VASP's runs give only the shapes and heights of the defect's orbitals, which decide whether a state counts, and the atoms' shares of the spin.", "As the Fermi level rises through the gap, the defect's charge goes from +2 to +1, then 0, then −2. (+2/+1) lies 0.42 eV above the valence-band top and 1.27 eV below the conduction-band bottom. (+1/0) lies 0.80 eV above the valence-band top and 0.90 eV below the conduction-band bottom. (0/−2) lies 1.53 eV above the valence-band top and 0.17 eV below the conduction-band bottom. It takes more than one electron at once (negative U), and there the charge −1 lies 0.12 eV higher.", "Counting from the valence-band top, the study from r²SCAN+rVV10's energies, in HSE06's gap of 1.6 eV, has (+2/+1) at 0.30 eV; (+1/0) at 0.72 eV; (0/−2) at 1.49 eV. That puts (+2/+1) 1.34 eV, (+1/0) 0.92 eV and (0/−2) 0.15 eV below HSE06's conduction-band bottom.", "At a charge of +2, it has 4 Sb at 2.84 Å, where Al had 4 Sb at 2.67 Å. At a charge of +1, with one unpaired electron and 83% of the atoms' spin on five Sb, it has 4 Sb at 2.88 Å, where Al had 4 Sb at 2.67 Å. At a charge of 0, it has 4 Sb at 2.93 Å, where Al had 4 Sb at 2.67 Å. At a charge of −2, it has 1 Al at 2.87 Å and 4 Sb at 2.89 to 3.49 Å, where Al had 4 Sb at 2.67 Å, and lies 1.2 Å off the site, and one Sb atom has moved 1.2 Å away from the defect's site.", "That near the conduction-band bottom, and at so high a charge, (0/−2) may not lie in the gap at all, given the error of the correction for the cell's size.", "The remaining notes are on the crystal's structure and ground state.", "The crystal lies 7 meV per atom above another structure of this formula, a measured one (COD 9008832) in space group F-43m."]}, "run_times": {"this_property": ["Our DFT code, r²SCAN DFPT permittivity and Born charges with their ground state (4 atoms, 245 k-points, 600-point k-mesh for the density and further k-points of its own for the field's response): 35 s on 4 vCPUs (AMD EPYC).", "Our DFT code, RPA@r²SCAN dielectric matrix at one q-point with its ground state (4 atoms, 2×2×2 k-mesh, 1,047 empty bands, 150 eV screening cutoff): 19 s on 16 vCPUs (Intel Xeon).", "Our DFT code, DD-RSH-CAM single point (4 atoms, 144 k-points): 11 s on 16 vCPUs (Intel Xeon).", "Our DFT code, DD-RSH-CAM's screened stand-in single point with band energies (4 atoms, 144 k-points, bands at 1 k-point): 21 s on 16 vCPUs (Intel Xeon).", "Our DFT code, r²SCAN single point, 2 runs (4 atoms): 5 s (108 k-points) and 6 s (486 k-points) on 4 vCPUs (AMD EPYC).", "Our DFT code, r²SCAN single point with band energies, 3 runs (4 atoms): from 5 s (108 k-points, bands at 23 k-points) to 9 s (196 k-points, bands at 4 k-points) on 4 vCPUs, summing to 22 s.", "Our DFT code, HSE06 single point with band energies (4 atoms, 144 k-points, bands at 1 k-point): 10 s on 16 vCPUs (AMD EPYC).", "Our DFT code, r²SCAN DFPT Γ-point phonons, permittivity and Born charges with their ground state (4 atoms, 245 k-points, 600-point k-mesh for the density and further k-points of its own for the field's response): 1.9 min on 4 vCPUs (Intel Xeon).", "pydefect, finite-size charge corrections, 37 runs: 2 to 3 s each on 4 vCPUs, summing to 92 s.", "Our DFT code, DD-RSH-CAM single point of a supercell, 7 runs (48 atoms, 1 k-point): from 59 s to 8.6 min (spin-polarised) on 4 vCPUs, summing to 30 min.", "Its runs, timed or not, include those on the perfect crystal, and the semilocal search for the defect's structures."]}}